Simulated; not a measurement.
{"formula": "La2NiCu5", "space_group": "Cmcm", "property": "relaxed structure and formation energy", "method": {"name": "r²SCAN", "program": "dft", "known_error": "On alloys and other crystals with few anions or none in our tests, it missed measured formation enthalpies by 0.05 eV per atom and volumes by 1.5% on average. Its competing phases and elements may have used any of our builds. Put on one zero, their energies agreed within 0.13 meV per atom in nine of ten, but about one magnetic run in fifty ended in another state."}, "notes": ["A learned potential took the relaxation's first steps, and DFT finished it. No distortion of lower symmetry was looked for, except any that an order of spins or orbitals brings, so the crystal may be unstable against one.", "The hull is built from a list of measured and predicted phases of these elements, in the same method. Most of those were relaxed by a learned potential and then loosely by DFT, which in a few left the potential's cell as it was.", "In our tests the cohesive energies of 22 transition metals missed by 0.4 eV per atom on average, and a compound carries its elements' errors in proportion.", "The states at the Fermi level are averaged over about 0.1 eV.", "A label such as La1 counts that element's sites, in the structure's order.", "The formation energy is relative to double hcp La, ferromagnetic fcc Ni and fcc Cu.", "Our list of phases has no other structure of this formula, so none was compared."], "structure": {"cell": {"a": 4.152, "b": 15.409, "c": 8.907}, "sites": [["La", "4a", 0, 0, 0], ["La", "4c", 0, 0.1995, 0.25], ["Ni", "4c", 0, 0.5644, 0.25], ["Cu", "4c", 0, 0.4017, 0.25], ["Cu", "8f", 0, 0.1788, 0.6162], ["Cu", "8f", 0, 0.3446, 0.5153]], "relaxed_in": "r²SCAN", "before_relaxation": {"source": "a calculated one from the Alexandria database", "space_group": "Cmcm", "cell": {"a": 4.186, "b": 15.562, "c": 8.947}, "sites": [["La", "4a", 0, 0, 0], ["La", "4c", 0, 0.2003, 0.25], ["Ni", "4c", 0, 0.563, 0.25], ["Cu", "4c", 0, 0.4017, 0.25], ["Cu", "8f", 0, 0.1805, 0.6146], ["Cu", "8f", 0, 0.3461, 0.5178]]}}, "values": {"formation_energy_eV_per_atom": -0.123, "energy_above_hull_meV_per_atom": 69, "cohesive_energy_eV_per_atom": 4.12, "band_gap_eV": 0.0, "states_at_fermi_level_per_eV_per_atom": 0.51, "unenhanced_sommerfeld_coefficient_mJ_per_K2_per_mol_of_atoms": 1.21, "density_g_per_cm3": 7.63, "volume_Å3_per_atom": 17.81, "magnetic_order": "none", "dimensions_of_bonding": 3, "is_polar": false, "nearest_neighbours_Å": {"Cu–Cu": 2.38, "Ni–Cu": 2.51, "La–Cu": 2.94, "La–Ni": 2.94}, "neighbours": {"La1": "10 Cu (2 at 2.94, 4 at 3.17 and 4 at 3.40 Å), 4 Ni at 3.20 Å and 2 La at 3.80 Å", "La2": "2 Ni at 2.94 Å, 13 Cu at 3.02 to 3.28 Å and 2 La at 3.80 Å", "Ni": "3 Cu (1 at 2.51 and 2 at 2.52 Å) and 6 La (2 at 2.94 and 4 at 3.20 Å)", "Cu1": "1 Ni at 2.51 Å, 6 Cu (2 at 2.52 and 4 at 2.70 Å) and 5 La (1 at 3.12 and 4 at 3.40 Å)", "Cu2": "6 Cu at 2.38 to 2.71 Å and 4 La (1 at 2.94, 2 at 3.04 and 1 at 3.28 Å)", "Cu3": "4 Cu (2 at 2.41, 1 at 2.52 and 1 at 2.71 Å), 1 Ni at 2.52 Å and 5 La (2 at 3.02, 2 at 3.17 and 1 at 3.25 Å)"}, "lowest_mixture_of_other_formulas": [{"formula": "LaCu2", "space_group": "P6/mmm", "share_of_atoms": 0.5, "formation_energy_eV_per_atom": -0.195, "structure_is_from": "the Materials Project"}, {"formula": "LaNi2Cu3", "space_group": "P6/mmm", "share_of_atoms": 0.25, "formation_energy_eV_per_atom": -0.204, "structure_is_from": "the Materials Project"}, {"formula": "LaNiCu4", "space_group": "P-6m2", "share_of_atoms": 0.25, "formation_energy_eV_per_atom": -0.174, "structure_is_by_analogy": true}], "energy_above_that_mixture_meV_per_atom": 69}, "notes_on_the_results": {"notes": ["No lower state came from starting with parallel spins."]}, "run_times": {"relaxation_and_ground_state": ["The learned potential PET-OMat, first guess at the structure, which DFT may not use (16 atoms): 7 s on 4 vCPUs (AMD EPYC).", "r²SCAN single point, 2 runs (16 atoms): 44 s (108 k-points, light settings) and 78 s (40 k-points, spin-polarised) on 4 vCPUs (Intel Xeon).", "r²SCAN single point, 3 runs (16 atoms): from 17 s (108 k-points, spin-polarised, light settings) to 31 s (400 k-points) on 16 vCPUs (Intel Xeon), summing to 68 s.", "r²SCAN relaxation (16 atoms, 144 k-points, 5 steps): 31 s on 16 vCPUs (Intel Xeon).", "r²SCAN single point with band energies (16 atoms, 192 k-points, bands at 168 k-points): 37 s on 16 vCPUs (Intel Xeon).", "Together these used 45 vCPU-minutes."]}}